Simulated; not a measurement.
{"material": "amorphous SiO₂/largely crystalline HfO₂ with an oxide layer of 75% Sc and 25% La", "family": "dipole layers between amorphous silica and largely crystalline hafnia", "design": {"dopant": "La", "codopant": "Sc", "share": 75}, "added_cations_1e14_per_cm2": {"La": 1.81, "Sc": 5.44}, "method": "Learned potentials made this structure. NEP89 quenched the two films, and PET-MAD relaxed them, and then, with every mass set to 25 u, melted the middle of the stack at 5000 K, held it at 3200 K for 4.5 ps, cooled it to 1400 K in 9 ps and then to 100 K, and relaxed it. r²SCAN at 500 eV (PAW, Γ point, dipole correction) then relaxed it for up to 12 steps, towards 0.12 eV/Å. Atoms tagged 0 stayed where the potentials put them, and those tagged 2 moved as one body. The undoped stacks' and crystalline oxides' values were calculated beforehand in the DFT code, with the same PAW files. A threshold shift is the vacuum step of a blank, which is the same stack with a layer of HfO₂, less this stack's.", "check_against_measurements": "This method missed its check: for six elements, differences between mean shifts were 0.32 V off, where 0.25 was allowed and predicting no change gives 0.44. That supports a large change's direction, and not its size. The other quantities are unchecked. Measured with Sc alone, in other stacks: −0.05 V for a whole film of its oxide, with fixed charge taken out (Adachi et al., ECS Transactions 11(4), 157, 2007).", "limits": "There is no silicon channel, gate metal or fixed charge, and the layer was put at the interface by hand. The potentials have no explicit long-range electrostatics. PET-MAD's energies favour large dipoles more than r²SCAN's do, so it probably exaggerates differences between layers. The slab's free faces can set its gap. The melt's height is fixed by an assumed volume for each oxide, which the added thickness mostly repeats.", "note": "This is one small glass. Its step scatters from glass to glass by 0.6 to 1.2 V, depending on the layer, so only the mean of many is a prediction. A state's shares are as the DFT code divides it among the atoms, and another division would give other shares.", "zero_of_the_shifts": "The blank only adds HfO₂ to HfO₂, which should shift nothing, yet its vacuum step lies 0.26 ± 0.05 V from that of the stack with no layer, for an unknown cause. So the zero of these shifts is unsure by about that much, and those from the blank were mostly more negative than the measured ones.", "threshold_shift_of_all_cells_V": {"mean": -0.344, "standard_error": 0.061, "cells": 128, "mean_from_the_stack_with_no_layer": -0.079}, "r2SCAN": {"vacuum_step_hafnia_less_silica_eV": -0.862, "slab_gap_eV": 4.031, "highest_filled_state_shares": {"O": 0.95, "Si": 0.0, "Hf": 0.04, "Sc": 0.0, "La": 0.0}, "lowest_empty_state_shares": {"O": 0.26, "Si": 0.01, "Hf": 0.11, "Sc": 0.57, "La": 0.04}, "threshold_shift_V": -0.731, "largest_force_left_eV_per_angstrom": 0.085, "dopants": {"La": {"effective_coordination_number": 6.14, "oxygen_bond_angstrom": 2.473, "share_of_its_oxygens_on_Si": 0.53, "share_of_its_oxygens_on_Hf": 0.8}, "Sc": {"effective_coordination_number": 5.13, "oxygen_bond_angstrom": 2.087, "share_of_its_oxygens_on_Si": 0.19, "share_of_its_oxygens_on_Hf": 0.93}}, "Si_O_Si_bridges": 42, "oxygens_on_one_Si": 12, "O_O_bonds": 0}, "structure_from_the_learned_potentials": {"cell_angstrom": [10.5, 10.5, 29.0], "elements": "O O O Si O Si O Si O O O Si Si O Si O Si O O Si O O O Si Si O O O Si Si O Si O Si O Si O Si O Si O O Si O Si O O O O Si O O O O O O O O O O Si O Si O Si O O O O O Si O O O O O Hf O Hf Hf Hf Hf O O O O Hf O O Hf O O Hf O O Hf O O Hf O O O Hf O O O O Hf O Hf Hf O O O Hf O Hf O Hf O Hf O O Hf O O O O O O O O O O Hf Hf O Hf O Hf O O Hf O Sc La O O O O O O O Sc O Sc La Sc Sc O O O O Sc", "tags": "00010110010111000001011011011100011010101001101101001010110000110101000111112111221121212222221222112111212122122211121211122221211211212212211211111111111111111111", "positions_angstrom": [[5.747, 2.725, 7.811], [1.735, 3.892, 5.842], [0.318, 4.396, 7.989], [6.46, 2.902, 9.317], [6.294, 5.914, 7.671], [5.148, 1.135, 13.458], [0.795, 3.944, 10.754], [0.259, 4.372, 6.361], [9.318, 0.576, 5.581], [5.212, 6.934, 14.622], [5.131, 6.697, 5.575], [9.599, 9.077, 11.394], [0.248, 5.042, 9.57], [0.306, 2.517, 17.897], [8.843, 1.992, 6.241], [10.344, 5.91, 5.958], [7.461, 5.685, 8.773], [9.013, 8.357, 6.22], [1.593, 8.544, 7.945], [6.712, 7.973, 10.672], [6.5, 4.325, 5.62], [5.621, 8.906, 9.952], [3.577, 1.471, 13.176], [5.953, 2.95, 6.222], [1.452, 8.036, 9.487], [6.31, 7.676, 12.225], [3.918, 0.04, 8.807], [9.366, 5.478, 10.305], [0.24, 3.278, 12.156], [4.19, 8.946, 9.153], [9.634, 3.344, 5.751], [9.035, 6.769, 6.422], [1.346, 0.962, 8.613], [0.55, 4.863, 14.959], [6.543, 4.915, 12.352], [6.416, 5.857, 6.042], [0.33, 8.926, 10.308], [2.049, 9.017, 6.462], [7.353, 1.733, 10.138], [10.226, 0.905, 8.644], [6.814, 6.484, 10.038], [4.352, 7.884, 7.914], [3.193, 3.701, 6.57], [1.177, 6.427, 9.547], [5.487, 3.703, 12.009], [0.735, 9.336, 5.605], [2.957, 8.381, 10.078], [5.964, 2.283, 12.638], [9.304, 1.963, 7.81], [8.685, 1.457, 11.076], [8.743, 6.346, 7.995], [9.842, 10.011, 7.917], [0.079, 4.408, 13.381], [4.4, 3.028, 5.657], [8.882, 0.004, 11.843], [3.531, 5.275, 7.051], [5.344, 3.402, 10.396], [5.626, 10.151, 13.254], [7.236, 1.981, 5.906], [2.794, 10.474, 6.57], [9.833, 9.723, 6.317], [7.792, 6.409, 5.467], [2.062, 1.036, 13.624], [9.164, 2.747, 11.985], [3.943, 6.858, 6.678], [9.974, 1.278, 10.145], [7.516, 4.09, 9.09], [9.699, 4.841, 15.876], [2.828, 7.73, 5.864], [3.059, 2.506, 7.693], [2.815, 0.906, 7.922], [8.284, 8.366, 10.711], [9.021, 8.02, 19.871], [3.71, 2.534, 17.612], [1.012, 6.392, 14.712], [8.044, 7.164, 14.628], [0.331, 5.569, 23.102], [2.08, 7.54, 19.779], [4.808, 6.373, 12.861], [7.312, 1.333, 19.412], [2.082, 8.233, 21.998], [7.33, 5.57, 23.102], [2.154, 1.188, 15.268], [7.368, 10.362, 17.855], [7.331, 6.822, 21.519], [7.004, 2.388, 17.561], [9.08, 8.233, 22.001], [0.307, 10.211, 17.759], [7.328, 4.098, 21.715], [5.577, 2.982, 22.004], [0.329, 9.348, 21.715], [9.078, 4.422, 23.53], [7.331, 0.317, 23.108], [7.328, 1.571, 21.527], [7.303, 7.737, 17.727], [0.33, 0.316, 23.109], [5.584, 9.67, 23.53], [2.08, 4.42, 23.532], [1.943, 3.72, 18.11], [0.611, 5.11, 18.356], [7.333, 9.351, 21.711], [4.83, 4.346, 16.118], [7.362, 6.54, 19.422], [7.952, 10.321, 14.867], [5.575, 1.614, 23.481], [3.852, 10.365, 17.75], [2.078, 6.862, 23.47], [0.291, 1.123, 19.386], [5.58, 6.865, 23.472], [3.829, 5.569, 23.1], [5.629, 3.96, 17.97], [3.826, 4.096, 21.712], [9.078, 9.668, 23.533], [9.081, 1.612, 23.481], [1.477, 8.158, 13.693], [8.936, 2.721, 19.804], [6.84, 0.715, 16.088], [2.077, 1.61, 23.483], [8.511, 6.5, 16.415], [5.577, 4.424, 23.526], [3.812, 1.238, 19.371], [5.549, 2.739, 19.736], [9.006, 5.46, 19.657], [2.078, 2.979, 22.007], [0.33, 6.821, 21.517], [3.83, 6.822, 21.517], [2.082, 9.667, 23.528], [5.597, 7.968, 19.853], [9.082, 6.863, 23.474], [5.654, 5.426, 19.389], [3.382, 5.189, 18.198], [0.33, 1.569, 21.525], [4.194, 7.679, 17.7], [5.312, 1.648, 15.045], [9.078, 2.982, 22.006], [3.889, 6.703, 19.432], [3.827, 1.57, 21.525], [5.583, 8.233, 21.998], [9.037, 0.189, 19.663], [3.832, 0.317, 23.108], [3.834, 9.349, 21.714], [2.205, 2.882, 19.863], [5.526, 9.18, 18.097], [0.33, 4.096, 21.715], [6.647, 8.769, 14.352], [3.374, 6.436, 16.0], [4.181, 4.417, 12.685], [10.09, 8.134, 12.635], [3.02, 7.236, 12.911], [5.774, 9.503, 16.044], [2.162, 8.635, 15.517], [9.916, 7.449, 17.404], [2.088, 0.32, 19.632], [0.164, 6.758, 19.407], [1.866, 4.126, 15.687], [2.071, 10.161, 16.776], [8.582, 5.993, 12.414], [9.08, 9.197, 18.22], [3.689, 2.824, 15.582], [1.151, 2.142, 12.83], [5.57, 0.164, 19.591], [1.612, 10.078, 13.166], [7.499, 5.076, 17.589], [9.309, 4.013, 18.31]]}, "structure_after_r2SCAN": {"cell_angstrom": [10.5, 10.5, 29.0], "elements": "O O O Si O Si O Si O O O Si Si O Si O Si O O Si O O O Si Si O O O Si Si O Si O Si O Si O Si O Si O O Si O Si O O O O Si O O O O O O O O O O Si O Si O Si O O O O O Si O O O O O Hf O Hf Hf Hf Hf O O O O Hf O O Hf O O Hf O O Hf O O Hf O O O Hf O O O O Hf O Hf Hf O O O Hf O Hf O Hf O Hf O O Hf O O O O O O O O O O Hf Hf O Hf O Hf O O Hf O Sc La O O O O O O O Sc O Sc La Sc Sc O O O O Sc", "tags": "00010110010111000001011011011100011010101001101101001010110000110101000111112111221121212222221222112111212122122211121211122221211211212212211211111111111111111111", "positions_angstrom": [[5.747, 2.725, 7.811], [1.735, 3.892, 5.842], [0.318, 4.396, 7.989], [6.424, 2.922, 9.291], [6.294, 5.914, 7.671], [4.768, 1.078, 13.224], [0.662, 3.897, 10.663], [0.259, 4.372, 6.361], [9.318, 0.576, 5.581], [4.957, 6.825, 14.404], [5.131, 6.697, 5.575], [9.464, 9.051, 11.299], [0.181, 5.058, 9.541], [-0.231, 2.426, 17.527], [8.843, 1.992, 6.241], [10.344, 5.91, 5.958], [7.461, 5.685, 8.773], [9.013, 8.357, 6.22], [1.593, 8.544, 7.945], [6.636, 7.977, 10.578], [6.5, 4.325, 5.62], [5.591, 8.942, 9.869], [3.191, 1.413, 12.982], [5.953, 2.95, 6.222], [1.415, 8.028, 9.484], [6.153, 7.669, 12.099], [3.918, 0.04, 8.807], [9.291, 5.511, 10.246], [-0.008, 3.253, 12.011], [4.148, 8.951, 9.134], [9.634, 3.344, 5.751], [9.035, 6.769, 6.422], [1.346, 0.962, 8.613], [0.146, 4.808, 14.778], [6.275, 4.89, 12.298], [6.416, 5.857, 6.042], [0.269, 8.896, 10.289], [2.049, 9.017, 6.462], [7.233, 1.676, 10.044], [10.226, 0.905, 8.644], [6.749, 6.458, 10.02], [4.352, 7.884, 7.914], [3.193, 3.701, 6.57], [1.142, 6.422, 9.537], [5.221, 3.716, 11.874], [0.735, 9.336, 5.605], [2.929, 8.363, 10.072], [5.592, 2.257, 12.468], [9.304, 1.963, 7.81], [8.546, 1.401, 10.988], [8.743, 6.346, 7.995], [9.842, 10.011, 7.917], [-0.209, 4.399, 13.187], [4.4, 3.028, 5.657], [8.724, -0.034, 11.772], [3.531, 5.275, 7.051], [5.241, 3.459, 10.258], [5.254, 10.109, 12.958], [7.236, 1.981, 5.906], [2.794, 10.474, 6.57], [9.833, 9.723, 6.317], [7.792, 6.409, 5.467], [1.69, 0.936, 13.45], [8.915, 2.754, 11.832], [3.943, 6.858, 6.678], [9.905, 1.225, 10.139], [7.516, 4.09, 9.09], [9.23, 4.758, 15.581], [2.828, 7.73, 5.864], [3.059, 2.506, 7.693], [2.815, 0.906, 7.922], [8.181, 8.408, 10.513], [8.477, 7.882, 19.553], [3.261, 2.49, 17.339], [0.636, 6.327, 14.584], [7.738, 7.154, 14.375], [-0.21, 5.42, 22.765], [1.544, 7.464, 19.455], [4.545, 6.387, 12.633], [6.821, 1.2, 19.12], [1.541, 8.084, 21.66], [6.789, 5.421, 22.765], [1.757, 1.082, 15.082], [6.886, 10.262, 17.583], [6.791, 6.673, 21.182], [6.556, 2.302, 17.281], [8.54, 8.084, 21.663], [-0.328, 10.168, 17.394], [6.788, 3.949, 21.378], [5.037, 2.833, 21.667], [-0.211, 9.199, 21.378], [8.538, 4.273, 23.192], [6.791, 0.168, 22.771], [6.788, 1.422, 21.19], [6.807, 7.631, 17.396], [-0.21, 0.168, 22.772], [5.044, 9.521, 23.193], [1.54, 4.271, 23.195], [1.419, 3.616, 17.78], [0.08, 4.972, 18.082], [6.792, 9.202, 21.374], [4.374, 4.24, 15.807], [6.828, 6.422, 19.104], [7.599, 10.299, 14.614], [5.034, 1.465, 23.144], [3.515, 10.37, 17.364], [1.538, 6.713, 23.133], [-0.252, 1.045, 19.016], [5.039, 6.716, 23.135], [3.288, 5.42, 22.763], [5.148, 3.848, 17.66], [3.286, 3.947, 21.375], [8.538, 9.52, 23.196], [8.541, 1.463, 23.144], [1.143, 8.113, 13.601], [8.446, 2.582, 19.478], [6.446, 0.651, 15.826], [1.537, 1.461, 23.146], [8.027, 6.413, 16.148], [5.037, 4.275, 23.189], [3.361, 1.149, 19.02], [5.032, 2.618, 19.419], [8.46, 5.332, 19.333], [1.537, 2.83, 21.67], [-0.211, 6.672, 21.18], [3.29, 6.673, 21.18], [1.542, 9.518, 23.191], [5.08, 7.852, 19.521], [8.542, 6.714, 23.137], [5.109, 5.32, 19.038], [2.81, 5.13, 17.871], [-0.211, 1.42, 21.188], [3.68, 7.629, 17.386], [4.91, 1.561, 14.814], [8.538, 2.833, 21.669], [3.352, 6.622, 19.093], [3.286, 1.422, 21.188], [5.042, 8.084, 21.661], [8.535, 0.059, 19.391], [3.292, 0.168, 22.771], [3.294, 9.2, 21.377], [1.638, 2.704, 19.524], [5.051, 9.092, 17.767], [-0.21, 3.948, 21.378], [6.345, 8.759, 14.072], [3.005, 6.325, 15.675], [3.876, 4.452, 12.418], [9.803, 8.057, 12.535], [2.719, 7.167, 12.904], [5.401, 9.432, 15.717], [1.732, 8.594, 15.399], [9.434, 7.332, 17.131], [1.587, 0.2, 18.94], [-0.367, 6.635, 19.09], [1.416, 4.007, 15.477], [1.581, 10.101, 16.694], [8.341, 5.934, 12.348], [8.56, 9.09, 17.921], [3.249, 2.685, 15.318], [0.798, 2.078, 12.718], [5.079, 0.04, 19.311], [1.267, 9.995, 12.932], [6.985, 4.966, 17.262], [8.774, 3.894, 17.982]]}, "run_times": ["melt and quench of 2 cells with the learned potential PET-MAD, 64 runs (164 atoms): 1,986 to 5,424 s each on 4 vCPUs (AMD EPYC, Intel Xeon).", "r²SCAN relaxation, 128 runs (164 atoms): 110 to 802 s each on 16 vCPUs (AMD EPYC, Intel Xeon).", "HSE06 single point, 4 runs (164 atoms): 373 to 626 s each on 16 vCPUs (AMD EPYC, Intel Xeon)."]}